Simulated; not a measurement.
{"formula": "LaFeNiP2", "space_group": "I-4m2", "property": "orbital make-up of the electronic states", "method": {"name": "r²SCAN, with Löwdin's projections of the states", "program": "our DFT code", "known_error": "In our tests on 61 crystals, our DFT code and VASP agreed within 0.05 eV on a centre and 1 point on a share nine times in ten, but another choice of orbitals often changes a share by 10 to 60% of itself, and typically moves a centre by 0.1 eV, or by 0.3 for an early metal's d and 0.7 for a metal's p."}, "notes": ["Our DFT code projects the states on free atoms' orbitals, made orthogonal by Löwdin's method, and our own script averages over energy, so counts and shares are approximate.", "A shell's centre is the mean energy of the middle 80% of its filled states, over all its element's atoms, and its marks are the means around their 10% and 90% points. Its count includes its share of the bonds, so a formally empty shell has one too.", "Energies are from the Fermi level, and states are counted down to −12 eV, or −17 for La 5d and P 3p. A shell may have gaps between its marks, so its centre is a mean and needn't be a level. Weight in a distant band can pull a mark far out, and the centre too.", "Densities of states are of both spins, and are converged to about 5%, except beside narrow peaks and in dips. Those at the Fermi level are averaged over about 0.1 eV, so beside a steep edge they take in its tail.", "The rest of the states lies in shells that aren't named, such as most elements' outer s, or in no orbital, as between the atoms. Most metals' empty p shells aren't projected on, so their neighbours' counts and shares take in part of that weight.", "The d shell of La is wide enough to take in part of the neighbours' states, so its weight in the filled states and at the Fermi level can be too high.", "The f shell of La is empty in the free atom, so its count is mixed in from other states, and its weight in the filled states and at the Fermi level depends much on the projection.", "The remaining notes are on the crystal's structure and ground state.", "r²SCAN can give a metal moments that are too large, or that the real one lacks, and can choose the wrong order."], "values": {"filled_shells": {"La 5d": {"electrons_per_atom": 2.2, "centre_eV": null, "lower_mark_eV": null, "upper_mark_eV": -0.3}, "La 4f": {"electrons_per_atom": 0.2, "centre_eV": -1.94, "lower_mark_eV": -5.7, "upper_mark_eV": -0.2}, "Fe 3d": {"electrons_per_atom": 6.8, "centre_eV": -2.71, "lower_mark_eV": -5.0, "upper_mark_eV": -0.7}, "Ni 3d": {"electrons_per_atom": 8.9, "centre_eV": -2.39, "lower_mark_eV": -4.4, "upper_mark_eV": -0.9}, "P 3p": {"electrons_per_atom": 3.8, "centre_eV": -4.21, "lower_mark_eV": -6.0, "upper_mark_eV": -1.2}}, "states_at_the_fermi_level_per_eV_per_atom": 0.57, "mean_states_per_eV_per_atom_in_ranges_from_the_fermi_level": {"−1.5 to 0 eV": 0.8, "−0.3 to 0 eV": 0.59, "0 to 0.3 eV": 0.39, "0 to 1.5 eV": 0.57}, "shares_at_the_fermi_level_percent": {"Fe 3d": 27, "La 5d": 22, "P 3p": 19, "Ni 3d": 18, "La 4f": 5, "the rest": 9}, "states_at_the_fermi_level_per_eV_per_atom_of_its_element": {"La 5d": 0.65, "La 4f": 0.13, "Fe 3d": 0.78, "Ni 3d": 0.5, "P 3p": 0.28}}, "structure": {"cell": {"a": 3.853, "c": 11.108}, "sites": [["La", "2a", 0, 0, 0], ["Fe", "2c", 0, 0.5, 0.25], ["Ni", "2d", 0, 0.5, 0.75], ["P", "4e", 0, 0, 0.3546]], "relaxed_in": "r²SCAN", "starting_structure": "a calculated one from the Alexandria database"}, "ground_state": {"method": "r²SCAN", "program": "our DFT code", "energy_above_hull_meV_per_atom": 0, "magnetic_order": "antiferromagnetic"}, "notes_on_the_results": {"notes": ["Part of La 5d lies far down, among the s bands, which pull its lower mark down to −9.3 eV, and can pull its centre too, which comes out at −3.07 eV, so neither is given as a value.", "Within 1.5 eV of the Fermi level the density of states, per eV and atom and averaged over about 0.1 eV, is highest (1.39) at −1.20 eV. It stays above half of that from −1.43 to −1.02 eV. Within 1.5 eV of the Fermi level it is lowest (0.32) at +0.20 eV."]}, "run_times": {"this_property": ["Our DFT code, r²SCAN single point with density of states (10 atoms, 7×7×7 k-mesh, 2,352-point k-mesh for the density of states, spin-polarised): 65 s on 16 vCPUs (AMD EPYC)."]}}